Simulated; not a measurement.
{"formula": "La3Al2CrO9", "space_group": "P-3m1", "property": "relaxed structure and formation energy", "method": {"name": "r²SCAN+U (U = 1 eV on Cr)", "program": "dft", "known_error": "On oxides and halides with a U in our tests, it missed measured formation enthalpies by 0.03 eV per atom and volumes by 1% on average. Its competing phases and elements may have used any of our builds. Put on one zero, their energies agreed within 0.13 meV per atom in nine of ten, but about one magnetic run in fifty ended in another state."}, "notes": ["A learned potential took the relaxation's first steps, and DFT finished it. No distortion of lower symmetry was looked for, except any that an order of spins or orbitals brings, so the crystal may be unstable against one.", "The hull is built from a list of measured and predicted phases of these elements, in the same method. Most of those were relaxed by a learned potential and then loosely by DFT, which in a few left the potential's cell as it was.", "The energies of the metals with a U, and of O₂, F₂ and Cl₂, each have a shift that is fitted to measured formation enthalpies.", "A label such as La1 counts that element's sites, in the structure's order.", "The formation energy is relative to double hcp La, fcc Al, Cr's fitted energy and O₂'s fitted energy.", "Our list of phases has no other structure of this formula, so none was compared.", "Its gap is called direct or indirect in the zone of the magnetic cell, which is twice as large as the crystal's primitive cell and folds its bands.", "In our tests on oxides, the gap in r²SCAN with a U missed measured ones by 0.5 eV on average, and was about as often too wide as too narrow.", "r²SCAN+U can choose the wrong magnetic order, or give one to a crystal that really has none."], "values": {"formation_energy_eV_per_atom": -3.521, "energy_above_hull_meV_per_atom": 16, "band_gap_eV": 2.91, "gap_is_direct": false, "least_direct_gap_eV": 3.11, "density_g_per_cm3": 6.64, "volume_Å3_per_atom": 11.12, "magnetic_order": "antiferromagnetic", "kind_of_order_is_decided_in_this_method": true, "net_moment_μB_per_formula_unit": 0.0, "dimensions_of_bonding": 3, "is_polar": false, "nearest_neighbours_Å": {"Al–O": 1.88, "Cr–O": 1.95, "La–O": 2.69}, "neighbours": {"La1": "12 O (6 at 2.69 and 6 at 2.70 Å) [LaO₁₂ cuboctahedron]", "La2": "12 O (9 at 2.70 and 3 at 2.71 Å) [LaO₁₂ cuboctahedron]", "Al": "6 O (3 at 1.88 and 3 at 1.89 Å) [AlO₆ octahedron]", "Cr": "6 O at 1.95 Å [CrO₆ octahedron]", "O1": "2 Al at 1.89 Å (180° apart) and 4 La (2 at 2.70 and 2 at 2.71 Å)", "O2": "1 Al at 1.88 Å, 1 Cr at 1.95 Å (Al–O–Cr 180°) and 4 La (1 at 2.69 and 3 at 2.70 Å)"}, "shortest_distances_of_other_pairs_Å": {"La–Al": 3.28, "La–Cr": 3.3, "Al–Al": 3.78, "La–La": 3.81, "Al–Cr": 3.83}, "lowest_mixture_of_other_formulas": [{"formula": "LaAlO3", "space_group": "R-3c", "share_of_atoms": 0.667, "formation_energy_eV_per_atom": -3.706, "structure_is_from": "the Materials Project"}, {"formula": "LaCrO3", "space_group": "Pnma", "share_of_atoms": 0.333, "formation_energy_eV_per_atom": -3.199, "structure_is_from": "the Materials Project"}], "energy_above_that_mixture_meV_per_atom": 16}, "structure": {"cell": {"a": 5.396, "c": 6.615}, "sites": [["La", "1a", 0, 0, 0], ["La", "2d", "1/3", "2/3", 0.3344], ["Al", "2d", "1/3", "2/3", 0.8379], ["Cr", "1b", 0, 0, 0.5], ["O", "3e", 0.5, 0, 0], ["O", "6i", 0.1699, 0.8301, 0.6714]], "relaxed_in": "r²SCAN+U (U = 1 eV on Cr)", "before_relaxation": {"source": "a calculated one from the Alexandria database", "space_group": "P-3m1", "cell": {"a": 5.438, "c": 6.668}, "sites": [["La", "1a", 0, 0, 0], ["La", "2d", "1/3", "2/3", 0.3341], ["Al", "2d", "1/3", "2/3", 0.8383], ["Cr", "1b", 0, 0, 0.5], ["O", "3e", 0.5, 0, 0], ["O", "6i", 0.1704, 0.8296, 0.6721]]}}, "notes_on_the_results": {"notes": ["Through its 12 O, La1 shares faces with 6 La, 6 Al and 2 Cr, and corners with 12 La. Through its 12 O, La2 shares faces with 6 La, 5 Al and 3 Cr, and corners with 12 La. Through its 6 O, Al shares faces with 8 La, and corners with 3 Al (Al–O–Al 180°) and 3 Cr. Through its 6 O, Cr shares faces with 8 La, and corners with 6 Al.", "Occupations of the d shells' natural orbitals, out of 1 for each spin, with U = 1 eV on Cr: Cr, majority 0.98 × 3, 0.30 × 2 and minority 0.24 × 2, 0.11 × 3."]}, "run_times": {"relaxation_and_ground_state": ["The learned potential PET-OMat, first guess at the structure, which DFT may not use (15 atoms): 7 s on 4 vCPUs (Intel Xeon).", "r²SCAN+U single point, 4 runs: from 6 s (15 atoms, 72 k-points, light settings) to 13 s (15 atoms, 72 k-points, spin-polarised) on 4 vCPUs (AMD EPYC), summing to 39 s.", "r²SCAN+U single point, 4 runs (spin-polarised): from 8 s (30 atoms, 36 k-points, light settings) to 21 s (30 atoms, 144 k-points) on 16 vCPUs (AMD EPYC), summing to 52 s.", "r²SCAN+U relaxation (15 atoms, 72 k-points, spin-polarised, 6 steps): 12 s on 16 vCPUs (AMD EPYC).", "r²SCAN+U single point with band energies, 2 runs (30 atoms, 144 k-points, spin-polarised): 36 s (bands at 15 k-points) and 48 s (bands at 80 k-points) on 16 vCPUs (AMD EPYC).", "Together these used 43 vCPU-minutes."]}}